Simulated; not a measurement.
{"formula": "RbGeBr3", "space_group": "Pna2_1", "property": "electronic permittivity and Born charges", "method": {"name": "HSE06 perturbation theory, with the ions held, on the structure from r²SCAN+rVV10", "program": "dft", "known_error": "In our tests of HSE06 on 19 crystals without moments, the electronic permittivity was typically 2% from the measured one, and at worst 35% too low."}, "notes": ["The indices and the reflectance, at normal incidence, hold well below the gap and above the vibrations, and the polarisability is by Clausius and Mossotti's relation. A single permittivity is a mean over directions, and the single index and the reflectance follow from the mean electronic permittivity. The principal indices are listed lowest first, and the birefringence is their spread.", "Tensors have x along a and y in the plane of a and b, and a Born tensor is that of the atom at its site's listed position, with a row for each direction of the field. An element's sites are numbered in the structure's order.", "The structure's stability wasn't tested in HSE06.", "The remaining notes are on the crystal's structure and ground state.", "The gap of a halide in r²SCAN+rVV10 is typically 25 to 35% too narrow, by our tests."], "caution": "Some of these results are doubtful; see the notes after them.", "structure": {"cell": {"a": 8.187, "b": 7.407, "c": 11.17}, "sites": [["Rb", "4a", 0.0911, 0.0395, 0], ["Ge", "4a", 0.0338, 0.5184, 0.2303], ["Br", "4a", 0.0065, 0.5799, 0.0082], ["Br", "4a", 0.1816, 0.8089, 0.2832], ["Br", "4a", 0.2051, 0.8307, 0.7104]], "relaxed_in": "r²SCAN+rVV10", "starting_structure": "a measured one from the Crystallography Open Database"}, "values": {"electronic_permittivity": 3.93, "refractive_index": 1.98, "principal_refractive_indices": [1.96, 1.979, 2.007], "birefringence": 0.047, "reflectance_below_the_gap": 0.108, "electronic_polarisability_Å3_per_formula_unit": 20.0, "electronic_permittivity_tensor": [[3.92, 0, 0], [0, 3.84, 0], [0, 0, 4.03]], "born_charges_e": [{"site": "Rb", "mean": 1.25, "tensor": [[1.22, -0.1, -0.16], [-0.05, 1.24, -0.11], [0.02, -0.09, 1.3]]}, {"site": "Ge", "mean": 3.06, "tensor": [[3.12, 0.17, 0.13], [-0.5, 2.95, 0.38], [0.19, -0.18, 3.11]]}, {"site": "Br1", "mean": -1.45, "tensor": [[-0.6, -0.01, -0.31], [0, -0.66, 0.13], [-0.32, 0.31, -3.08]]}, {"site": "Br2", "mean": -1.41, "tensor": [[-1.54, -1.08, -0.15], [-1.05, -1.99, -0.26], [-0.15, -0.27, -0.72]]}, {"site": "Br3", "mean": -1.45, "tensor": [[-2.2, -1.08, -0.24], [-1.38, -1.54, -0.27], [0, -0.09, -0.61]]}]}, "ground_state": {"method": "r²SCAN+rVV10", "program": "dft", "energy_above_hull_meV_per_atom": 0, "magnetic_order": "none"}, "notes_on_the_results": {"notes": ["Those differ slightly, which adds to the error of any difference between the runs, and can by itself fail a check.", "The field's k-mesh was a little too coarse. So HSE06's response is corrected by two thirds of the change that r²SCAN shows from that mesh to a converged one, since HSE06's electronic permittivity changed by about that share in our tests. Uncorrected, the mean electronic permittivity is 3.83."]}, "run_times": {"this_property": ["HSE06 single point (20 atoms, 8 k-points): 26 s on 16 vCPUs (AMD EPYC).", "HSE06 DFPT permittivity and Born charges with their ground state (20 atoms, 8 k-points): 28 min on 32 vCPUs (Intel Xeon).", "r²SCAN DFPT permittivity and Born charges with their ground state (20 atoms, 8 k-points): 69 s on 16 vCPUs (AMD EPYC).", "r²SCAN DFPT permittivity and Born charges with their ground state (20 atoms, 24 k-points, 100-point k-mesh for the density and further k-points of its own for the field's response): 99 s on 16 vCPUs (AMD EPYC).", "Together these used 16 vCPU-hours."]}}